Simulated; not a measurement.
{"material": "amorphous SiO₂/largely crystalline HfO₂ with an oxide layer of 50% Be and 50% Ra", "family": "dipole layers between amorphous silica and largely crystalline hafnia", "design": {"dopant": "Ra", "codopant": "Be", "share": 50}, "added_cations_1e14_per_cm2": {"Be": 3.63, "Ra": 3.63}, "method": "Learned potentials made this structure. NEP89 quenched the two films, and PET-MAD relaxed them, and then, with every mass set to 25 u, melted the middle of the stack at 5000 K, held it at 3200 K for 4.5 ps, cooled it to 1400 K in 9 ps and then to 100 K, and relaxed it. r²SCAN at 500 eV (PAW, Γ point, dipole correction) then relaxed it for up to 12 steps, towards 0.12 eV/Å. Atoms tagged 0 stayed where the potentials put them, and those tagged 2 moved as one body. The undoped stacks' and crystalline oxides' values were calculated beforehand in the DFT code, with the same PAW files. A threshold shift is the vacuum step of a blank, which is the same stack with a layer of HfO₂, less this stack's.", "check_against_measurements": "This method missed its check: for six elements, differences between mean shifts were 0.32 V off, where 0.25 was allowed and predicting no change gives 0.44. That supports a large change's direction, and not its size. The other quantities are unchecked. No measured shift was compared for Be. No measured shift was compared for Ra.", "limits": "There is no silicon channel, gate metal or fixed charge, and the layer was put at the interface by hand. The potentials have no explicit long-range electrostatics. PET-MAD's energies favour large dipoles more than r²SCAN's do, so it probably exaggerates differences between layers. The slab's free faces can set its gap. The melt's height is fixed by an assumed volume for each oxide, which the added thickness mostly repeats.", "note": "This is one small glass. Its step scatters from glass to glass by 0.6 to 1.2 V, depending on the layer, so only the mean of many is a prediction. A state's shares are as the DFT code divides it among the atoms, and another division would give other shares.", "zero_of_the_shifts": "The blank only adds HfO₂ to HfO₂, which should shift nothing, yet its vacuum step lies 0.26 ± 0.05 V from that of the stack with no layer, for an unknown cause. So the zero of these shifts is unsure by about that much, and those from the blank were mostly more negative than the measured ones.", "threshold_shift_of_all_cells_V": {"mean": -0.628, "standard_error": 0.077, "cells": 128, "mean_from_the_stack_with_no_layer": -0.363}, "r2SCAN": {"vacuum_step_hafnia_less_silica_eV": -0.622, "slab_gap_eV": 4.024, "highest_filled_state_shares": {"O": 0.95, "Si": 0.0, "Hf": 0.05, "Ra": 0.0, "Be": 0.0}, "lowest_empty_state_shares": {"O": 0.57, "Si": 0.02, "Hf": 0.17, "Ra": 0.15, "Be": 0.08}, "threshold_shift_V": -0.344, "largest_force_left_eV_per_angstrom": 0.053, "dopants": {"Be": {"effective_coordination_number": 2.9, "oxygen_bond_angstrom": 1.548, "share_of_its_oxygens_on_Si": 0.73, "share_of_its_oxygens_on_Hf": 0.27}, "Ra": {"effective_coordination_number": 6.89, "oxygen_bond_angstrom": 2.905, "share_of_its_oxygens_on_Si": 0.58, "share_of_its_oxygens_on_Hf": 0.54}}, "Si_O_Si_bridges": 42, "oxygens_on_one_Si": 12, "O_O_bonds": 0}, "HSE06_on_that_structure": {"vacuum_step_hafnia_less_silica_eV": -0.692, "slab_gap_eV": 5.055}, "structure_from_the_learned_potentials": {"cell_angstrom": [10.5, 10.5, 29.0], "elements": "O Si Si Si O O O Si O O O O O O O Si O O Si Si O O Si O O Si O O Si O Si O Si O Si O O O Si O O O O O Si Si O O O Si O O O O Si O O Si O O O O O Si O Si O Si Si Si O O O O Hf O O O Hf Hf O Hf O Hf Hf O O Hf O O O O Hf O O O O Hf Hf O O O Hf O O Hf O O O O Hf O Hf Hf O O Hf Hf Hf O O O O O O O O O Hf O O Hf Hf Hf Hf O O O O Hf O O O O O O O O Ra Be O O Ra Ra Be O Be O Be Ra", "tags": "0001010110010101001110110111000101111000000100001001010101111010110001011212121111122222121211121222222211212221121212112122121111212212112221111111111111111111", "positions_angstrom": [[7.743, 0.365, 5.75], [9.655, 6.299, 8.368], [7.18, 1.645, 6.625], [8.674, 7.099, 11.288], [1.966, 5.513, 5.952], [2.637, 3.688, 9.914], [10.245, 7.582, 7.583], [2.571, 9.599, 10.54], [1.295, 10.446, 11.069], [6.762, 8.245, 5.555], [7.498, 1.3, 8.203], [9.439, 0.186, 10.043], [8.402, 5.485, 7.718], [5.503, 10.164, 13.194], [0.429, 5.288, 8.29], [1.813, 0.618, 14.304], [3.124, 0.401, 6.976], [3.268, 7.054, 7.714], [3.181, 6.922, 12.234], [2.68, 4.216, 11.428], [7.077, 6.996, 11.12], [9.973, 4.476, 5.998], [5.766, 6.079, 11.191], [4.802, 6.741, 12.379], [5.882, 6.712, 7.543], [1.798, 6.056, 15.08], [8.998, 8.659, 11.651], [7.062, 9.998, 10.316], [1.796, 0.036, 7.846], [5.55, 1.588, 6.425], [4.544, 6.226, 8.301], [2.764, 8.302, 11.492], [3.195, 3.532, 8.393], [9.353, 6.695, 9.886], [0.26, 2.808, 12.582], [3.245, 1.016, 13.491], [0.264, 5.814, 14.548], [1.057, 1.199, 8.74], [6.973, 10.341, 8.752], [4.412, 6.795, 5.416], [4.245, 4.676, 7.918], [9.366, 8.758, 5.564], [4.045, 2.17, 8.501], [3.927, 3.688, 12.279], [7.913, 9.271, 6.144], [8.308, 4.665, 6.321], [7.144, 5.593, 5.517], [2.264, 9.379, 8.892], [1.457, 3.858, 12.411], [2.872, 6.86, 6.136], [5.365, 10.351, 8.394], [4.847, 6.36, 9.87], [7.734, 9.245, 7.793], [3.841, 0.062, 10.997], [6.051, 6.814, 5.931], [0.026, 2.214, 11.105], [7.751, 3.126, 6.295], [8.447, 10.093, 11.179], [2.125, 0.935, 15.875], [2.711, 6.653, 13.79], [2.534, 5.815, 11.291], [1.903, 3.441, 7.381], [9.239, 6.328, 12.544], [0.908, 4.65, 6.858], [0.677, 1.725, 13.748], [4.404, 0.605, 12.418], [0.64, 10.018, 6.875], [0.274, 8.526, 6.384], [4.538, 0.976, 7.543], [0.355, 0.932, 10.188], [1.712, 7.989, 5.746], [8.114, 0.46, 12.49], [8.806, 7.639, 19.572], [2.207, 5.868, 21.763], [9.976, 2.355, 19.462], [10.18, 2.373, 21.556], [8.518, 9.474, 17.814], [2.208, 9.369, 21.766], [4.632, 2.4, 19.442], [4.667, 5.921, 19.479], [6.052, 5.869, 18.022], [9.891, 5.879, 19.415], [1.884, 7.352, 16.065], [3.674, 9.368, 23.163], [6.338, 0.625, 22.061], [7.454, 2.376, 21.764], [4.926, 5.874, 21.579], [6.338, 7.622, 22.062], [3.52, 0.649, 19.479], [4.969, 0.622, 23.536], [6.003, 9.457, 17.892], [7.784, 4.125, 23.58], [9.971, 9.394, 19.406], [8.515, 5.878, 17.701], [0.831, 4.099, 19.902], [7.451, 9.374, 21.766], [3.333, 2.546, 17.767], [3.674, 2.367, 23.163], [8.931, 2.373, 23.144], [10.223, 7.623, 23.511], [7.782, 0.626, 23.579], [10.179, 5.872, 21.556], [3.673, 5.868, 23.161], [4.926, 9.373, 21.58], [0.809, 7.644, 19.841], [2.084, 0.647, 17.965], [2.526, 7.617, 23.58], [8.809, 4.117, 19.573], [2.526, 4.118, 23.579], [4.969, 7.619, 23.536], [1.094, 0.618, 22.044], [6.024, 2.309, 17.92], [2.054, 7.613, 18.154], [1.094, 4.118, 22.041], [3.518, 7.674, 19.662], [2.525, 0.617, 23.584], [7.259, 4.053, 18.226], [8.931, 5.872, 23.144], [2.13, 4.204, 18.265], [0.837, 0.638, 19.786], [10.224, 4.12, 23.512], [7.149, 7.378, 16.113], [10.221, 0.622, 23.512], [4.969, 4.121, 23.537], [6.05, 7.691, 19.87], [4.927, 2.375, 21.58], [7.188, 4.37, 16.132], [6.044, 0.622, 19.929], [4.617, 9.384, 19.427], [3.307, 5.9, 17.929], [2.208, 2.366, 21.765], [7.3, 7.724, 18.187], [1.093, 7.619, 22.041], [8.93, 9.372, 23.144], [7.34, 0.621, 18.376], [7.453, 5.873, 21.764], [0.794, 2.454, 17.897], [3.531, 4.145, 19.74], [7.784, 7.622, 23.578], [6.338, 4.124, 22.062], [10.179, 9.372, 21.556], [8.789, 0.614, 19.769], [0.77, 9.406, 17.837], [6.046, 4.072, 19.894], [8.53, 2.268, 17.849], [5.586, 1.798, 12.182], [9.602, 3.74, 13.2], [2.28, 4.646, 15.75], [9.829, 8.482, 15.05], [5.338, 3.356, 11.832], [6.16, 4.545, 11.426], [0.746, 5.808, 17.958], [9.88, 3.41, 15.796], [4.522, 3.387, 15.322], [6.64, 0.651, 12.682], [1.349, 9.64, 14.075], [7.448, 5.879, 16.408], [3.298, 9.324, 17.719], [9.963, 5.28, 13.281], [4.656, 8.526, 15.381]]}, "structure_after_r2SCAN": {"cell_angstrom": [10.5, 10.5, 29.0], "elements": "O Si Si Si O O O Si O O O O O O O Si O O Si Si O O Si O O Si O O Si O Si O Si O Si O O O Si O O O O O Si Si O O O Si O O O O Si O O Si O O O O O Si O Si O Si Si Si O O O O Hf O O O Hf Hf O Hf O Hf Hf O O Hf O O O O Hf O O O O Hf Hf O O O Hf O O Hf O O O O Hf O Hf Hf O O Hf Hf Hf O O O O O O O O O Hf O O Hf Hf Hf Hf O O O O Hf O O O O O O O O Ra Be O O Ra Ra Be O Be O Be Ra", "tags": "0001010110010101001110110111000101111000000100001001010101111010110001011212121111122222121211121222222211212221121212112122121111212212112221111111111111111111", "positions_angstrom": [[7.743, 0.365, 5.75], [9.655, 6.299, 8.368], [7.18, 1.645, 6.625], [8.531, 7.244, 11.177], [1.966, 5.513, 5.952], [2.654, 3.736, 9.902], [10.245, 7.582, 7.583], [2.54, 9.665, 10.522], [1.227, 10.464, 11.045], [6.762, 8.245, 5.555], [7.498, 1.3, 8.203], [9.384, 0.339, 10.052], [8.402, 5.485, 7.718], [5.382, 10.432, 13.074], [0.429, 5.288, 8.29], [1.79, 0.872, 14.079], [3.124, 0.401, 6.976], [3.268, 7.054, 7.714], [3.188, 6.987, 12.173], [2.741, 4.319, 11.393], [6.959, 7.283, 10.834], [9.973, 4.476, 5.998], [5.775, 6.227, 11.101], [4.811, 6.83, 12.304], [5.882, 6.712, 7.543], [1.597, 6.326, 14.88], [8.989, 8.768, 11.586], [7.032, 10.073, 10.324], [1.796, 0.036, 7.846], [5.55, 1.588, 6.425], [4.544, 6.226, 8.301], [2.795, 8.391, 11.472], [3.195, 3.532, 8.393], [9.347, 6.736, 9.876], [0.285, 2.948, 12.428], [3.155, 1.392, 13.207], [0.16, 6.148, 14.151], [1.057, 1.199, 8.74], [6.973, 10.341, 8.752], [4.412, 6.795, 5.416], [4.245, 4.676, 7.918], [9.366, 8.758, 5.564], [4.045, 2.17, 8.501], [4.098, 3.994, 12.159], [7.913, 9.271, 6.144], [8.308, 4.665, 6.321], [7.144, 5.593, 5.517], [2.264, 9.379, 8.892], [1.653, 3.777, 12.436], [2.872, 6.86, 6.136], [5.365, 10.351, 8.394], [4.734, 6.401, 9.86], [7.734, 9.245, 7.793], [3.774, 0.201, 10.862], [6.051, 6.814, 5.931], [0.106, 2.384, 10.935], [7.751, 3.126, 6.295], [8.412, 10.214, 11.177], [2.104, 1.342, 15.593], [2.753, 6.737, 13.734], [2.433, 5.901, 11.272], [1.903, 3.441, 7.381], [8.803, 6.426, 12.487], [0.908, 4.65, 6.858], [0.479, 1.779, 13.557], [4.34, 0.865, 12.227], [0.64, 10.018, 6.875], [0.274, 8.526, 6.384], [4.538, 0.976, 7.543], [0.34, 1.0, 10.17], [1.712, 7.989, 5.746], [8.042, 0.567, 12.487], [8.472, 8.052, 19.161], [1.86, 6.293, 21.385], [9.635, 2.763, 19.08], [9.833, 2.797, 21.179], [8.196, 9.907, 17.427], [1.861, 9.793, 21.388], [4.304, 2.819, 19.085], [4.343, 6.339, 19.113], [5.728, 6.294, 17.662], [9.537, 6.276, 19.039], [1.586, 7.679, 15.765], [3.326, 9.792, 22.786], [5.991, 1.049, 21.684], [7.106, 2.8, 21.386], [4.578, 6.298, 21.202], [5.991, 8.047, 21.684], [3.198, 1.05, 19.167], [4.621, 1.046, 23.158], [5.672, 9.859, 17.507], [7.436, 4.549, 23.202], [9.634, 9.809, 19.014], [8.2, 6.232, 17.333], [0.484, 4.503, 19.528], [7.103, 9.798, 21.389], [2.984, 2.931, 17.496], [3.326, 2.791, 22.786], [8.583, 2.797, 22.766], [9.875, 8.047, 23.133], [7.435, 1.05, 23.201], [9.832, 6.296, 21.179], [3.325, 6.292, 22.784], [4.578, 9.797, 21.203], [0.464, 8.079, 19.484], [1.796, 1.058, 17.657], [2.178, 8.041, 23.202], [8.464, 4.514, 19.215], [2.178, 4.542, 23.202], [4.622, 8.043, 23.159], [0.746, 1.042, 21.667], [5.669, 2.714, 17.529], [1.732, 8.033, 17.839], [0.746, 4.542, 21.664], [3.186, 8.087, 19.348], [2.178, 1.042, 23.207], [6.925, 4.463, 17.846], [8.583, 6.296, 22.766], [1.803, 4.619, 17.895], [0.5, 1.043, 19.429], [9.876, 4.544, 23.135], [6.891, 7.754, 15.738], [9.874, 1.047, 23.134], [4.622, 4.546, 23.16], [5.726, 8.118, 19.495], [4.579, 2.799, 21.203], [6.849, 4.763, 15.763], [5.716, 1.039, 19.558], [4.3, 9.787, 19.063], [2.978, 6.336, 17.607], [1.861, 2.791, 21.388], [6.975, 8.146, 17.774], [0.746, 8.043, 21.664], [8.582, 9.796, 22.766], [7.01, 1.031, 18.015], [7.105, 6.297, 21.387], [0.452, 2.835, 17.524], [3.206, 4.573, 19.384], [7.436, 8.047, 23.201], [5.991, 4.548, 21.685], [9.831, 9.797, 21.179], [8.45, 1.023, 19.404], [0.439, 9.817, 17.451], [5.715, 4.483, 19.521], [8.185, 2.677, 17.491], [5.581, 1.98, 11.916], [9.644, 3.973, 12.859], [1.924, 4.922, 15.636], [9.7, 8.816, 14.705], [5.466, 3.567, 11.665], [6.328, 4.733, 11.255], [0.407, 6.226, 17.619], [9.553, 3.829, 15.504], [4.188, 3.555, 15.097], [6.554, 0.818, 12.528], [1.559, 9.83, 13.926], [7.126, 6.261, 16.034], [2.966, 9.721, 17.421], [9.825, 5.506, 13.014], [4.269, 8.846, 15.105]]}, "run_times": ["melt and quench of 2 cells with the learned potential PET-MAD, 64 runs (160 atoms): 2,158 to 6,108 s each on 4 vCPUs (AMD EPYC, Intel Xeon).", "r²SCAN relaxation, 128 runs (160 atoms): 242 to 1,417 s each on 16 vCPUs (AMD EPYC, Intel Xeon).", "HSE06 single point, 4 runs (160 atoms): 644 to 973 s each on 16 vCPUs (AMD EPYC, Intel Xeon)."]}